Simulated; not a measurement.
{"formula": "Sr2GaSiP", "space_group": "P2_1/m", "property": "lattice thermal conductivity", "of": {"temperature_K": 300}, "method": {"name": "the phonons' Boltzmann equation with three-phonon, four-phonon and isotope scattering, and wave-like tunnelling between branches, on forces from r²SCAN+rVV10", "program": "The DFT code, phono3py 4.13 and FourPhonon 1.3, with our own scripts for the force constants", "known_error": "In our test of r²SCAN near 300 K on 44 crystals that are bonded in three dimensions, it lay typically 13% above single crystals' measured values and 50% above polycrystals', and one in ten was off by a factor of 2."}, "notes": ["The crystal is taken as perfectly ordered, and any mixing of its elements on one kind of site, as in a solid solution, would usually lower the conductivity, and greatly if their masses differ widely.", "The conductivity is a mean over directions, for the perfect lattice as it is at 0 K, whether or not that survives to this temperature.", "The force constants were fitted to the forces in 142 randomly displaced supercells, without the long-range forces of Born charges, for which the crystal's gap in r²SCAN+rVV10 is too narrow.", "The strongest bonds set the cubic forces' share, which says little of a loosely held atom.", "The carriers' medians are weighted by the heat that each mode carries, and that of the free path needn't be the product of the other two. These medians follow whichever modes still carry the heat, so more scattering can raise them.", "The carriers' speed along a direction is only its part that way, and the figures that name no direction are of the mean.", "Branches are counted from the lowest at each wavevector.", "The phonons' mesh has 945 wavevectors, and a listed mode's share of the heat is that of all its equivalent wavevectors together. The modes nearest Γ also stand for the longer waves that the mesh misses, so their shares, and those of the lowest frequencies, depend on the mesh.", "Tunnelling between branches is in the conductivity, and is left out of the shares of the heat and of the medians.", "An element's sites are numbered in the order in which the structure lists them.", "Wavevectors q are in the reciprocal axes of the conventional cell."], "caution": "The crystal's structure or ground state is in some doubt; see the notes after the results.", "structure": {"cell": {"a": 7.446, "b": 4.199, "c": 9.317, "beta": 107.5}, "sites": [["Sr", "2e", 0.1842, 0.25, 0.4029], ["Sr", "2e", 0.231, 0.25, 0.964], ["Ga", "2e", 0.5024, 0.25, 0.7344], ["Si", "2e", 0.68, 0.25, 0.3004], ["P", "2e", 0.823, 0.25, 0.8232]], "relaxed_in": "r²SCAN+rVV10", "starting_structure": "a calculated one from the Alexandria database"}, "values": {"conductivity_W_per_m_K": 3.1, "conductivity_by_axis_W_per_m_K": {"a": 2.1, "b": 5.2, "c": 1.9}, "principal_conductivities_W_per_m_K": [1.9, 2.1, 5.2], "isotopically_pure_conductivity_W_per_m_K": 3.1, "conductivity_in_100_nm_grains_W_per_m_K": 2.1, "conductivity_by_axis_within_one_100_nm_grain_W_per_m_K": {"a": 1.3, "b": 3.7, "c": 1.3}, "frequency_below_which_heat_is_carried_in_100_nm_grains_cm-1": {"50%": 66, "90%": 123}, "percent_of_heat_by_the_lowest_three_branches_in_100_nm_grains": 48, "lattice_thermal_diffusivity_mm2_per_s": 2.2, "isochoric_heat_capacity_MJ_per_m3_K": 1.4, "heat_carriers": {"median_free_path_nm": 25, "median_speed_km_per_s": 2.2, "median_lifetime_ps": 11, "percent_of_heat_capacity_that_carries_half_the_heat": 1.4}, "heat_carriers_along_the_best_direction": {"median_speed_km_per_s": 1.9, "median_lifetime_ps": 8.9, "percent_of_heat_capacity_that_carries_half_the_heat": 1.4}, "heat_carriers_along_the_worst_direction": {"median_speed_km_per_s": 1.4, "median_lifetime_ps": 14, "percent_of_heat_capacity_that_carries_half_the_heat": 0.54}, "frequency_below_which_heat_is_carried_cm-1": {"50%": 47, "90%": 115}, "percent_of_heat_by_frequency_cm-1": {"0 to 20": 11, "20 to 40": 32, "40 to 60": 17, "60 to 80": 12, "80 to 100": 12, "100 to 120": 9, "120 to 140": 4, "over 140": 4}, "percent_of_heat_by_branch": {"1": 16, "2": 22, "3": 23, "4": 4, "5": 4, "6": 3, "7 to 30": 27}, "modes_that_carry_the_most_heat": [{"branch": 3, "at": "q = (0, 1/15, 0)", "equivalent_wavevectors": 2, "frequency_cm-1": 29, "speed_km_per_s": 5.3, "lifetime_ps": 72, "percent_of_heat": 4.1}, {"branch": 3, "at": "q = (1/9, 1/15, 0)", "equivalent_wavevectors": 4, "frequency_cm-1": 35, "speed_km_per_s": 4.8, "lifetime_ps": 42, "percent_of_heat": 3.2}, {"branch": 2, "at": "q = (1/9, 0, 0)", "equivalent_wavevectors": 2, "frequency_cm-1": 13, "speed_km_per_s": 2.5, "lifetime_ps": 230, "percent_of_heat": 2.6}, {"branch": 1, "at": "q = (0, 1/15, 0)", "equivalent_wavevectors": 2, "frequency_cm-1": 12, "speed_km_per_s": 2.5, "lifetime_ps": 170, "percent_of_heat": 2.2}, {"branch": 3, "at": "q = (0, 0, 1/7)", "equivalent_wavevectors": 2, "frequency_cm-1": 23, "speed_km_per_s": 4.2, "lifetime_ps": 52, "percent_of_heat": 1.8}, {"branch": 2, "at": "q = (0, 1/15, 1/7)", "equivalent_wavevectors": 4, "frequency_cm-1": 21, "speed_km_per_s": 2.7, "lifetime_ps": 62, "percent_of_heat": 1.6}, {"branch": 3, "at": "q = (0, 1/15, 1/7)", "equivalent_wavevectors": 4, "frequency_cm-1": 35, "speed_km_per_s": 4.7, "lifetime_ps": 18, "percent_of_heat": 1.4}, {"branch": 3, "at": "q = (1/9, 1/15, −1/7)", "equivalent_wavevectors": 4, "frequency_cm-1": 37, "speed_km_per_s": 4.6, "lifetime_ps": 18, "percent_of_heat": 1.3}], "heat_capacity_weighted_anharmonic_linewidth_percent_of_frequency": 1.4, "cubic_forces_at_classical_thermal_displacements_percent_of_harmonic": 20, "four_phonon_percent_of_heat_carrying_phonons_scattering": 9, "tunnelling_percent_of_conductivity": 3}, "ground_state": {"method": "r²SCAN+rVV10", "program": "dft", "energy_above_hull_meV_per_atom": 102, "magnetic_order": "none"}, "notes_on_the_results": {"notes": ["The direction of the lowest principal value lies 12° from c.", "The conductivity would be 11% higher without four-phonon scattering, and 3% lower in the relaxation-time approximation.", "Our own correction for the longest sound waves, which phono3py's mesh samples poorly, gives 11% of the conductivity.", "The grains' walls are taken to scatter every phonon. The conductivity in grains includes 0.09 W/(m K) of tunnelling, which was calculated again with the walls' scattering added to the modes' widths. The values by axis within one grain include tunnelling.", "By the fitted force constants, the lowest optical mode at Γ is 64 cm⁻¹, moving the atoms mostly along b, with 65% of its kinetic energy on Sr (34% on Sr2 and 31% on Sr1), 19% on Ga and 13% on P; and the lowest mode of the waves that double the cell, at q = (0, 0, 1/2), is 30 cm⁻¹, moving the atoms mostly along a, with 45% of its kinetic energy on Sr (41% on Sr2), 31% on Ga, 13% on P and 11% on Si. Under 40 cm⁻¹ the fit can be off by tens of cm⁻¹, and can hide a weak instability. A mode can be low because its atoms are heavy, so these shares needn't show which atom is held most loosely.", "A separate calculation of its harmonic spectrum, by frozen waves, found no imaginary mode at its own wavevectors.", "The remaining notes are on the crystal's structure and ground state.", "In r²SCAN+rVV10, a gap as narrow as this crystal's is often half the real one, or less."]}, "run_times": {"this_property": ["Drawing of randomly displaced supercells: 1 s on 4 vCPUs (AMD EPYC).", "r²SCAN+rVV10 single point, 146 runs: from 9 s (30 atoms, 24 k-points) to 1.8 min (50 atoms, 40 k-points) on 16 vCPUs, summing to 71 min.", "phono3py and FourPhonon, phonon Boltzmann transport with three-phonon scattering and randomly sampled four-phonon processes, after a fit of force constants to given forces (10 atoms, 945 three-phonon q-points): 7.0 min on 16 vCPUs (AMD EPYC).", "Together these used 21 vCPU-hours."]}}